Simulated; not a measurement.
{"formula": "C20H26N4NiO8", "space_group": "P-1", "property": "effective masses", "method": {"name": "r²SCAN+rVV10 without spin–orbit coupling or phonons, as the bare bands' conductivity masses, averaged over each edge's carriers at 300 K", "program": "The DFT code and BoltzTraP2 26.3.1"}, "notes": ["A carrier's mass is the harmonic mean over directions.", "The distance to the next band is the least at one k-point, among the states within 0.1 eV of the edge.", "A density-of-states mass gives the effective density of states at 300 K, and can lie under the conductivity mass where a band isn't parabolic.", "Values are capped at 50 mₑ. A heavier mass is only rough, and the interpolation's noise can make it far too light.", "Coordinates of k are in the reciprocal axes of the conventional cell."], "caution": "Some of these results are doubtful; see the notes after them.", "structure": {"cell": {"a": 6.253, "b": 6.863, "c": 12.391, "alpha": 91.02, "beta": 100.32, "gamma": 98.42}, "sites": [["N", "2i", 0.041, 0.7661, 0.471], ["N", "2i", 0.1989, 0.2126, 0.9709], ["H", "2i", 0.0083, 0.284, 0.6983], ["H", "2i", 0.073, 0.6963, 0.6317], ["H", "2i", 0.0589, 0.3665, 0.0516], ["H", "2i", 0.1115, 0.0738, 0.6564], ["H", "2i", 0.2143, 0.0909, 0.277], ["H", "2i", 0.2385, 0.547, 0.8207], ["H", "2i", 0.2529, 0.3131, 0.6411], ["H", "2i", 0.3501, 0.755, 0.4296], ["H", "2i", 0.2992, 0.9943, 0.4658], ["H", "2i", 0.3499, 0.416, 0.3412], ["H", "2i", 0.315, 0.7984, 0.1883], ["H", "2i", 0.3534, 0.8218, 0.5687], ["H", "2i", 0.4698, 0.3513, 0.9178], ["Ni", "1a", 0, 0, 0], ["C", "2i", 0.0481, 0.3029, 0.4447], ["C", "2i", 0.0915, 0.2258, 0.6372], ["C", "2i", 0.2743, 0.8385, 0.4844], ["C", "2i", 0.2815, 0.8526, 0.871], ["C", "2i", 0.3362, 0.69, 0.818], ["C", "2i", 0.3624, 0.2121, 0.9199], ["C", "2i", 0.3569, 0.1043, 0.238], ["C", "2i", 0.409, 0.0409, 0.8678], ["C", "2i", 0.4114, 0.9431, 0.187], ["C", "2i", 0.4846, 0.2902, 0.2353], ["O", "2i", 0.1131, 0.8247, 0.9218], ["O", "2i", 0.1845, 0.3975, 0.0128], ["O", "2i", 0.2471, 0.3606, 0.4494], ["O", "2i", 0.4389, 0.453, 0.2832]], "relaxed_in": "r²SCAN+rVV10", "starting_structure": "a measured one from the Crystallography Open Database"}, "values": {"electron_mass_mₑ": 7.2, "electron_masses_by_direction_mₑ": {"at 5° from [110]": 2.7, "at 10° from [1−10]": 22, "normal to the ab plane": "over 50"}, "electron_density_of_states_mass_mₑ": 7.0, "effective_density_of_conduction_states_at_300_K_per_cm3": 4.7e+20, "conduction_bottom_at": "Γ", "distance_to_the_next_conduction_band_eV": 0.52, "hole_mass_mₑ": 6.5, "hole_masses_by_direction_mₑ": {"at 4° from a": 2.6, "at 4° from the normal to the ac plane": 15, "normal to the ab plane": "over 50"}, "hole_density_of_states_mass_mₑ": 5.4, "effective_density_of_valence_states_at_300_K_per_cm3": 3.1e+20, "valence_top_at": "zone-boundary point k = (0, 0.5, −0.5)", "distance_to_the_next_valence_band_eV": 0.34}, "ground_state": {"method": "r²SCAN+rVV10", "program": "dft", "energy_above_hull_meV_per_atom": 228, "magnetic_order": "none"}, "notes_on_the_results": {"notes": ["Electrons, whose edge lies at Γ: 2.71 mₑ at 5° from [110], 21.7 at 10° from [1−10] and 16000 normal to the ab plane, with a harmonic mean of 7.22. Their density-of-states mass, with all bands and valleys, is 7.05 mₑ. At the edge's own wavevector, the next band lies 0.66 eV higher. Among the states within 0.1 eV of the edge, that vertical distance falls to about 0.52 eV.", "Holes, whose edge lies at the zone-boundary point k = (0, 0.5, −0.5): 2.59 mₑ at 4° from a, 15.1 at 4° from the normal to the ac plane and 100 normal to the ab plane, with a harmonic mean of 6.49. Their density-of-states mass, with all bands and valleys, is 5.40 mₑ. At the edge's own wavevector, the next band lies 0.47 eV lower. Among the states within 0.1 eV of the edge, that vertical distance falls to about 0.34 eV.", "HSE06 puts the conduction bottom at zone-boundary point k = (0, 0.5, −0.5), so the electrons' masses may differ from these.", "The gap of these bands, 1.78 eV, is well under HSE06's with spin–orbit coupling, 3.48, so their edges may be other states than the real ones, or have other shapes.", "The remaining notes are on the crystal's structure and ground state.", "The crystal's relaxation moved far from the starting structure.", "Its volume ends 9% smaller than in the measured structure from which it began. The calculation leaves out thermal and zero-point expansion.", "In our tests on crystals of molecules, so narrow a gap in r²SCAN+rVV10 was typically 40 to 50% narrower than HSE06's."], "on_the_method": {"known_error": "We have no test on crystals of molecules or on bands as narrow as its electrons' and holes', whose masses depend strongly on the functional, and whose real carriers often hop as small polarons."}}, "run_times": {"this_property": ["r²SCAN+rVV10 single point with band energies, 4 runs (59 atoms, 24 k-points): from 11 s (bands at 55 k-points) to 74 s (bands at 320 k-points) on 16 vCPUs, summing to 3.7 min.", "BoltzTraP2, band interpolation and Boltzmann transport (59 atoms, 3 bands, 312 irreducible k-points): 3 s on 4 vCPUs (AMD EPYC).", "Together these used 59 vCPU-minutes."]}}